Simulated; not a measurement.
{"formula": "Cs2KNp3S8", "space_group": "R3m", "property": "orbital make-up of the electronic states", "method": {"name": "r²SCAN+rVV10, with Löwdin's projections of the states", "program": "our DFT code", "known_error": "In our tests on 61 crystals, our DFT code and VASP agreed within 0.05 eV on a centre and 1 point on a share nine times in ten, but another choice of orbitals often changes a share by 10 to 60% of itself, and typically moves a centre by 0.1 eV, or by 0.3 for an early metal's d and 0.7 for a metal's p."}, "notes": ["Our DFT code projects the states on free atoms' orbitals, made orthogonal by Löwdin's method, and our own script averages over energy, so counts and shares are approximate.", "A shell's centre is the mean energy of the middle 80% of its filled states, over all its element's atoms, and its marks are the means around their 10% and 90% points. Its count includes its share of the bonds, so a formally empty shell has one too.", "Energies are from the valence-band top, and states are counted down to −12 eV, or −17 for Cs 5p, K 3p, Np 6d and S 3p. A shell may have gaps between its marks, so its centre is a mean and needn't be a level. Weight in a distant band can pull a mark far out, and the centre too.", "In reality the 5f states of Np are much changed by spin–orbit coupling and by correlation, which are left out, so their figures are only a rough guide.", "The shares of the highest filled and the lowest empty state are means over any states that are degenerate with them. Those within 0.3 eV can differ, since a flatter band nearby can outweigh that state.", "The rest of the states lies in shells that aren't named, such as most elements' outer s, or in no orbital, as between the atoms. Most metals' empty p shells aren't projected on, so their neighbours' counts and shares take in part of that weight.", "The empty d shell of Cs isn't projected on, so the other atoms' shares take in part of that weight.", "The d shell of Np is wide enough to take in part of the neighbours' states, so its weight in the filled states can be too high.", "These states are calculated without spin–orbit coupling, which would split Cs 5p.", "The remaining notes are on the crystal's structure and ground state.", "A partly filled 5f shell has several states in r²SCAN, and a calculation can end in one that is up to 0.1 eV per atom above the lowest, with another gap and another ranking of the magnetic orders.", "The ground state's moments on neptunium are the spins alone, without the orbital moments that spin–orbit coupling brings. The real moments on neptunium, and their order, may be quite different, or they may vanish.", "r²SCAN puts the filled 5f levels of neptunium too high and the empty ones too low, so the real gap may be much wider than r²SCAN's.", "r²SCAN+rVV10 can choose the wrong magnetic order, or give one to a crystal that really has none."], "caution": "The crystal's structure or ground state is in some doubt; see the notes after the results.", "structure": {"cell": {"a": 8.152, "c": 24.34}, "sites": [["Cs", "3a", 0, 0, 0], ["Cs", "3a", 0, 0, 0.3606], ["K", "3a", 0, 0, 0.6266], ["Np", "9b", 0.1662, 0.8338, 0.8328], ["S", "3a", 0, 0, 0.2237], ["S", "3a", 0, 0, 0.7712], ["S", "9b", 0.1509, 0.8491, 0.1106], ["S", "9b", 0.1815, 0.8185, 0.5568]], "relaxed_in": "r²SCAN+rVV10", "starting_structure": "a calculated one from the Alexandria database"}, "values": {"filled_shells": {"Cs 5p": {"electrons_per_atom": 6.0, "centre_eV": -8.15, "lower_mark_eV": -8.4, "upper_mark_eV": -7.7}, "K 3p": {"electrons_per_atom": 6.0, "centre_eV": -13.96, "lower_mark_eV": -14.0, "upper_mark_eV": -13.9}, "Np 6d": {"electrons_per_atom": 2.3, "centre_eV": null, "lower_mark_eV": null, "upper_mark_eV": -1.7}, "Np 5f": {"electrons_per_atom": 3.9, "centre_eV": -0.98, "lower_mark_eV": -2.1, "upper_mark_eV": -0.3}, "S 3p": {"electrons_per_atom": 4.6, "centre_eV": -2.04, "lower_mark_eV": -3.2, "upper_mark_eV": -0.9}}, "shares_within_0.3_eV_of_the_valence_band_top_percent": {"Np 5f": 62, "S 3p": 35, "Np 6d": 1, "the rest": 2}, "shares_within_0.3_eV_of_the_conduction_band_bottom_percent": {"Np 5f": 70, "S 3p": 24, "Np 6d": 3, "the rest": 3}, "shares_of_the_highest_filled_state_percent": {"Np 5f": 56, "S 3p": 39, "Np 6d": 2, "the rest": 2}, "shares_of_the_lowest_empty_state_percent": {"Np 5f": 69, "S 3p": 20, "Np 6d": 7, "the rest": 4}, "other_spins_edge_below_the_valence_band_top_eV": 0.6, "other_spins_edge_above_the_conduction_band_bottom_eV": 1.01, "top_and_bottom_have_opposite_spins": false}, "ground_state": {"method": "r²SCAN+rVV10", "program": "our DFT code", "energy_above_hull_meV_per_atom": 101, "magnetic_order": "ferromagnetic", "kind_of_order_is_decided_in_this_method": false}, "notes_on_the_results": {"notes": ["Part of Np 6d lies far down, among the s bands, which pull its lower mark down to −11.9 eV, and can pull its centre too, which comes out at −4.17 eV, so neither is given as a value.", "The highest energy at which Cs 5p holds most of the states is −7.75 eV, and the next band begins 3.90 eV above that. The highest energy at which K 3p holds most of the states is −13.90 eV, and the next band begins 1.20 eV above that.", "The remaining notes are on the crystal's structure and ground state.", "The magnetic order is undecided, since an order that lay near or below parallel spins in rougher runs has no final run on this structure.", "A distortion to a lower symmetry strains the crystal by up to 1.2% and shifts atoms by up to 0.09 Å, which is averaged out in the structure that is given."]}, "run_times": {"this_property": ["Our DFT code, r²SCAN+rVV10 single point with density of states, with its SCF unconverged (28 atoms, 48 k-points, 210-point k-mesh for the density of states, spin-polarised): 20 min on 16 vCPUs (Intel Xeon).", "Our DFT code, r²SCAN+rVV10 single point with density of states (28 atoms, 48 k-points, 210-point k-mesh for the density of states, spin-polarised): 40 min on 32 vCPUs (Intel Xeon).", "Together these used 27 vCPU-hours."]}}